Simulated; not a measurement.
{"formula": "Au", "space_group": "P6_3/mmc", "property": "Bader charges", "method": {"name": "r²SCAN, with Bader's analysis of the density", "program": "our DFT code", "known_error": "In our tests on over 100 crystals, our DFT code's and VASP's mean charges of an element differed by 0.01 e in the median, and by about 0.3 e at most, in perchlorates, where our DFT code's match a calculation with all the electrons."}, "notes": ["A Bader charge is not an oxidation state: in a salt it's usually smaller, and in an alloy it also counts how the atoms share the space.", "Our own script averages the atoms' charges, and gives any maximum of the density on a bond between two like atoms of a non-metal or metalloid to those atoms.", "Electrons between the atoms, as in an electride, count as an atom's unless the density has a maximum there.", "The values leave out spin–orbit coupling."], "structure": {"cell": {"a": 2.887, "c": 4.868}, "sites": [["Au", "2c", "1/3", "2/3", 0.25]], "relaxed_in": "r²SCAN", "starting_structure": "a calculated one from the Open Quantum Materials Database"}, "values": {"mean_charges_e": {"Au": 0.0}, "mean_basin_volumes_Å3": {"Au": 17.6}}, "ground_state": {"method": "r²SCAN", "program": "our DFT code", "energy_above_hull_meV_per_atom": 4, "magnetic_order": "none"}, "notes_on_the_results": {"notes": ["The remaining notes are on the crystal's structure and ground state.", "r²SCAN puts another form of this element lower, and its energy above the hull is measured from that."]}, "run_times": {"this_property": ["Our DFT code, r²SCAN single point with Bader charges (2 atoms, 7,406 k-points): 8 s on 4 vCPUs (AMD EPYC)."]}}